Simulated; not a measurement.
{"formula": "Ni2Al3", "space_group": "P-3m1", "property": "core-level shift in X-ray photoemission", "of": {"line": "Al 2p", "reference": "aluminium, in space group 225"}, "method": {"name": "r²SCAN without spin–orbit coupling, with a core electron lifted to the Fermi level on one atom in a supercell of 40 atoms, and the valence electrons relaxed (ΔSCF). Our own script subtracts the reference crystal's result", "program": "VASP 6.6.1", "known_error": "In our tests on 43 lines of metals it missed the measured shifts by 0.3 eV on average, and Pd's and Pt's in intermetallics were about 0.6 too high."}, "notes": ["The sites of Al are numbered as the structure lists them, and a value without a site is the mean over its atoms.", "A positive shift is a higher binding energy than the reference's. The initial-state part is from the level's depth in the ground state, and the screening part is positive where the hole is screened less well than in the reference. Satellites, vibrations and surfaces are left out.", "The level's depth is from the crystal's own cell, and the screening part from two runs of the supercell with the same settings, with the hole and without. There the hole's atom is a species of its own, and the others may have softer PAW files.", "The reference was calculated at its measured structure."], "structure": {"cell": {"a": 4.007, "c": 4.861}, "sites": [["Ni", "2d", "1/3", "2/3", 0.1462], ["Al", "1a", 0, 0, 0], ["Al", "2d", "1/3", "2/3", 0.6484]], "relaxed_in": "r²SCAN", "starting_structure": "a calculated one from the Materials Project"}, "values": {"binding_energy_from_the_fermi_level_eV": 72.12, "binding_energy_shift_eV": -0.58, "initial_state_part_eV": -0.94, "screening_part_eV": 0.36, "binding_energy_from_the_fermi_level_by_site_eV": {"Al1": 72.13, "Al2": 72.12}, "binding_energy_shift_by_site_eV": {"Al1": -0.57, "Al2": -0.58}, "initial_state_part_by_site_eV": {"Al1": -0.96, "Al2": -0.93}, "screening_part_by_site_eV": {"Al1": 0.39, "Al2": 0.34}, "counted_from": "the Fermi level", "reference_counted_from": "the Fermi level"}, "ground_state": {"method": "r²SCAN", "program": "our DFT code", "energy_above_hull_meV_per_atom": 0, "magnetic_order": "none"}, "run_times": {"this_property": ["VASP, r²SCAN ground state with its core levels, 2 runs: 12 s (1 atom, 23×23×23 k-mesh) and 39 s (5 atoms, 1,470 k-points) on 16 vCPUs (AMD EPYC).", "VASP, r²SCAN ΔSCF core-level binding energy from a ground state and a core-hole run, 3 runs (4×4×4 k-mesh): from 77 s (27 atoms) to 4.9 min (40 atoms) on 16 vCPUs (AMD EPYC), summing to 9.8 min.", "Together these used 2.8 vCPU-hours.", "Its runs, timed or not, include those on its reference."]}}